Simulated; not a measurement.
{"film": "Mo", "face": "Mo(321)", "precursor": "MoCp(CO)2(NO)", "co_reactants": ["O3"], "abbreviations": {"CpH": "cyclopentadiene, C5H6", "Cp": "cyclopentadienyl, C5H5"}, "about": "A calculated cycle of thermal atomic layer deposition (ALD), in growth on one face of the film itself, so it says nothing of nucleation on another material. Its values are calculated, and use a measurement only where they say so. The precursor and the process may never have been tried, and volatility wasn't calculated. * marks an adsorbed species, (g) a gas and (s) a solid. Formulas show which atoms are joined, and no multiple bonds.", "caveat": "In rev-vdW-DF2's tests of this slab with Cl, CO and an adatom, a finer k-mesh than the energies' moved an energy of adsorption by up to 0.02 eV (0.9%), a wider cell (where the site was the same) by 0.010 eV (0.5%), and more held layers by 0.007 eV (0.4%), where the percentages are of those energies' mean size.", "series": ["Thermal ALD on Mo(321) with O3, in which the metal's precursor changes", "Thermal ALD on Mo(321) from MoCp(CO)2(NO), in which the co-reactant changes", "Thermal ALD from MoCp(CO)2(NO) and O3, in which the film or its face changes"], "conditions": "MoCp(CO)2(NO) at 10 Pa for 2 s, then O3 at 100 Pa for 10 s, each followed by 5 s in vacuum.", "method": {"slab": "The slab was cut from the crystal at rev-vdW-DF2's lattice (a = 3.149 Å), and is 8.2 Å thick, with its lowest 45% of atoms held. It has narrow (110) terraces, between close-packed steps.", "dft": "Plane-wave PAW DFT in our DFT code. Each adsorbed fragment and each step was calculated alone on a slab about 11 to 14 Å wide. Learned potentials proposed poses and paths, and rev-vdW-DF2 gave the structures and the adsorbates' harmonic vibrations. r²SCAN+rVV10, optB88-vdW and RPBE are single points on those. optB88-vdW is close kin to rev-vdW-DF2, so their agreement shows little. RPBE has no dispersion, and can leave a molecule unbound on those structures, which acts as a false barrier to its landing, so its kinetics means little for bulky precursors.", "network": "The steps were listed by rule: the loss of each ligand, the scissions of small fragments, chosen transfers of H and of ligands, and the ways to volatile products. A step outside that list may be faster. A metal complex or silane that any of our cycles doses is taken only in the pose in which it lands, even where a step makes it on the face. Some have a form that is lower by 0.2 to about 2 eV, so such a step can be far too slow. A larger ligand breaks down only by the one or two routes that a rough search with the learned potential PET-MAD found easiest, and takes H in one order. That choice matters: for one Ru precursor, adding other cycles' carbon fragments cut the growth 7 to 600 times, and the precursor's own deposition thousands of times.", "rates": "Harmonic transition-state theory, on the adsorbates' own modes less a saddle's lowest, with those under 50 cm⁻¹ raised to that, and ideal gases with their full entropy. There's no tunnelling, and equivalent paths count once. Diffusion and a molecule's landing in its adsorbed state are assumed to have no barrier. An atom joins or leaves a solid, with no barrier, as a bare adatom. On a flat face a lone one usually lies well above the solid, so the last ligand may leave more easily at a real step or island. A metal atom can also do so with one of the face's O, as at a kink, and in a further run with one halogen. Either can give etching, which may or may not be real. Where DFT's layers of a compound film's own elements, or of Al or Zn, gather into islands, atoms also pass straight between those and the solids, which can speed etching as well as growth, though a step's values are a lone adatom's. Other atoms first have to leave theirs.", "simulation": "Our own mean-field rate equations, with 15 sites a nm² and nothing fitted to measurements, ran from the clean face for up to 100 cycles. Residues can go on building up for thousands, so even a growth that isn't marked as still changing may later fall, or stop. By-products never return, one with a metal, Si or B but no C or H leaves no faster than its vapour pressure in that functional allows (where it isn't also a reactant, and the calculated solids and 100 Pa of O2 can make it up; RPBE's is often many powers of ten above the others', and can give false etching), and the face keeps its structure. In a cycle, residues stay on top and block the face, and a solid that their chemical potentials favour is only noted. The precursor was also run by itself, on the steps that all its cycles on this face share, and once more with its metal's carbides, nitrides, oxides and phosphides free to grow and one atomic layer of the film within reach. Any carbon of its own can also become graphite, with no barrier, in a third such run, and in no other. In those three its own O, and its N except on a nitride, are crowded as its other fragments are. No other solid has a surface of its own, so the model can miss the growth of an oxide that ends a real window. The cycles ended sooner only where they repeated exactly, or were very slow to integrate. Any others are marked as still changing if their deposit varied by over 5% plus 0.005 atoms a nm² in the last 30, unless they swing. A swing's mean can depend on the time steps. Bare foreign adatoms that are under 1e-20 a site name no solid, unless the face also holds islands of them, or bare carbon chains.", "crowding": "A fragment's binding weakens as in DFT's layers of it, or of one with the same two or more atoms other than H, and steeply beyond the densest, which a small cell can make too sharp for a large ligand. Any other, and NH3, is raised by the layer's spreading pressure times its van der Waals footprint, and if it's volatile by at most its binding. Any attraction in DFT's layers is left out, unless single atoms gather into islands. A gas with a calculated vapour pressure counts as volatile above 1e-4 Pa, a sharp switch that can itself start or stop the growth. Only this cycle's own layers lend their curves, so another cycle on this face may crowd the same fragment differently. A molecule that may lie on top of the layer takes almost no room, so one that evaporates slowly can pile up past a layer. A metal complex's saddle is raised as its reactants are, and any other by the mean of its two sides. There are no hydrogen bonds between unlike species, so NH3 and H2O are hindered too much. In 5678 of our rev-vdW-DF2 calculations of a fragment or a saddle in a layer of another, made after this rule was chosen, the mean rise was 0.52 eV, and 0.80 eV by this rule, whose mean error was 0.50 eV (77% of the rises' mean size). 40% of those layers were of O, CO, Cl or F, and 75% on pure metals. A full layer can jam, since a step's products need their whole size in it, which can give a false lack of growth. Growth can be very sensitive to those sizes: making one residue 7% smaller cut one cycle's a hundredfold, and giving fragments that differ only in H their own sizes, in place of one, moved some onsets by over 200 K, in several functionals alike. The model also assumes that H crowds only H, that bare metal atoms crowd only each other, that a co-reactant's own O, N, halogen, Si, B, Al or Zn species crowd only each other (but for O beside a halide or oxide precursor), and that all the rest crowd each other. In DFT's layers those groups do crowd each other. The assumption stands in for a real layer's defects and for reactions on top of it, so the groups' amounts can add up to more than a real face holds. One further run has a single group. Where a layer was calculated in two cells, and its lone fragment binds more strongly in the wider one than in the narrower, that gain is left out, as is any smaller repulsion."}, "checks_against_measurements": ["This model missed our pass mark against published processes (70% of each outcome right, and temperatures within 50 K, better than guessing their median and 75% in order). So did an earlier version, whose cases guided its changes. It ran at its own doses, on flat faces, and is fitted to no case, but wasn't built blind to any. Growth counted, self-limited or not, at any temperature that the paper tried, unless one foreign solid stayed favoured. The figures are rev-vdW-DF2's. Its new cases are too few for a pass. Of 6 processes that grew the metal, it grew it in 3, but all of those are just old cases with one more dose. In 6 that grew an oxide or a nitride, it grew no metal, but nothing else either. For 7 precursors, its temperatures of decomposition were a mean 219 K from the published ones (42% of the absolute temperature; +162 K with its sign), or 120 K (23%; +40 K) if their carbon can become graphite, against 85 K for guessing their median. Many of the published ones are only upper bounds, and one is disputed. On the old cases, which are no test of the changes, it grew the metal in 19 of the 24 that did (RPBE in 4, and rev-vdW-DF2 in 2 if every adsorbate crowds every other), and wrongly in 3 of the 11 that didn't. It was off by 78 K (16%; +58 K) in 18 lowest reported temperatures of growth, against 47 K for guessing, and by 267 K (50%; +255 K) in 8 of decomposition, or 126 K (24%; +37 K) with graphite, against 86 K. Temperatures outside 50 to 650 °C count as those ends, and without graphite 9 of the 15 precursors didn't decompose below 650 °C. Most of the processes that grew the metal burn the ligands of Ru, Rh or Ir, and none confirms the model's growth from a chloride, or of a silicide or an aluminide.", "The model also missed our pass mark on published processes for Co, Cu, Ni, Pt, W and four nitrides, with no silicide or aluminide among them. They were listed beforehand, but the model was then changed after runs on closely related cycles, and a few weren't calculated. In rev-vdW-DF2 it grew the metal in 13 of 15 that did (7 if every adsorbate crowds every other, and 4 in RPBE), though two of those were only a Cu precursor's own decomposition. The count stayed at 13 until more of nitrogen's steps were added, which made it 14, but that came after these results had been seen, so the gain is no test. It grew the metal in just 2 of 12 more that had been set aside as poorer tests. It grew a conducting nitride in 2 of 10 that did, and only from 450 °C. Of 28 that gave an oxide, another nitride or nothing, it wrongly grew the conductor in 11 (4 with that crowding), and nothing in 14. With O₂ or O₃ as the only co-reactant, all 12 processes of Co, Cu, Ni and W really gave oxides, but it gave the metal in 7. It was off by a mean 122 K (23% of the absolute temperature; +89 K with its sign) in 11 lowest reported temperatures of growth, most of all on the nitrides, against 79 K for guessing their median. In 11 temperatures of decomposition, many only bounds and none on Cu or Ni, it was off by 264 K (51%; +264 K), or 135 K (26%; +84 K) with graphite, against 66 K. Those figures count as 650 °C the 2 that didn't grow below that, and the 7 that didn't decompose (1 with graphite).", "Against the tabulated enthalpies of 26 whole reactions of 12 precursors (halides, carbonyls and RuO₄), for each molecule of precursor, the mean absolute error was 1.57 eV (47% of the mean size) in rev-vdW-DF2, 1.59 (47%) in r²SCAN+rVV10, 1.94 (57%) in optB88-vdW and 1.76 (52%) in RPBE. Every one was too far uphill in every method, so the methods' spread doesn't show this error. VASP repeated three of them in all but RPBE, and was a further 0.05 to 0.36 eV uphill (2% to 13% of the error). In rev-vdW-DF2, 93 differences between them of over 0.3 eV (5.1 on average) were 15% off, and 95% had the right sign. So rev-vdW-DF2 missed our pass mark (0.5 eV and 15%). For 3 that burn two precursors' ligands, the mean absolute error was 5.53 eV (8.9% of the mean size) in rev-vdW-DF2, 4.46 (7.1%) in r²SCAN+rVV10, 5.67 (9.1%) in optB88-vdW and 4.88 (7.8%) in RPBE. So rev-vdW-DF2 missed our pass mark (the same).", "Against 15 barriers of small molecules on Ru, Rh, Ir and NiAl, derived from measurements (three are those of functionals that match molecular beams, one of them RPBE), the mean absolute error was 0.41 eV (46% of the mean size) in rev-vdW-DF2, 0.50 (55%) in r²SCAN+rVV10, 0.35 (39%) in optB88-vdW and 0.16 (18%) in RPBE. On average rev-vdW-DF2 put the 7 from the gas 0.56 eV (77%) too low, the 5 splittings on the surface 0.29 eV (31%) too low and the 3 recombinations 0.28 eV (22%) too high. In rev-vdW-DF2, 29 differences between them of over 0.2 eV (0.87 on average) were 58% off, and 86% had the right sign. So rev-vdW-DF2 missed our pass mark (0.2 eV and 25%, with differences under 50% off and 85% right in sign). RPBE met it. Trends between faces are barely tested. No measured case had a halogen, a precursor or a large ligand, or was on Mo or a silicide.", "Against 9 binding energies of H, O and small molecules on Ru, Rh and Ir, derived from measurements, the mean absolute error was 0.33 eV (29% of the mean size) in rev-vdW-DF2, 0.49 (43%) in r²SCAN+rVV10, 0.33 (29%) in optB88-vdW and 0.29 (25%) in RPBE. In rev-vdW-DF2, all of them were too strong. RPBE's error is mostly that of NH₃ and two alkanes, which it binds too weakly or not at all. In rev-vdW-DF2, 7 differences between them of over 0.2 eV (0.61 on average) were 25% off, and 100% had the right sign. So rev-vdW-DF2 missed our pass mark (0.2 eV and 25%, with differences under 50% off and 85% right in sign). Trends between faces are barely tested. No measured case had a halogen, a precursor or a large ligand, or was on Mo or a compound."], "this_network": {"fragments": 85, "steps": {"with a saddle": 140, "with no saddle on their lowest proposed path": 3, "with an estimated top": 6, "dropped, since a fragment of theirs falls apart by itself": 1}, "layers": 19}, "how_steps_are_given": "Each functional's list is the reaction energy and the barrier (electronic, in eV), and log10 of the rate constant per second at 200, 300 and 400 °C. All are for the bare face, and count from reactants that lie apart, so crowding changes them. A rate is the constant times each reactant's coverage, and a landing's is for one site at its dose's pressure. The bonds and the prefactor are rev-vdW-DF2's, and the prefactor goes with the electronic barrier at 300 °C. The lists of fastest steps rank only scissions, chosen transfers and desorption, and not additions or most other reverse steps, which may be faster.", "cycle": {"simulation": "rev-vdW-DF2's at 350 °C", "outcome": "self-limited growth", "its last cycle's balance for each Mo atom, to two figures, without traces but with side reactions, which an endless supply of gas can make huge": "MoCp(CO)2(NO)(g) + 3e+06 O3(g) → Mo(s) + 3 CO2(g) + 0.37 HCN(g) + 3.6 CO(g) + 2.3 H2(g) + 0.32 N2(g) + 4.6e+06 O2(g)", "doubt": "For its gases to leave at 350 °C, the model's crowding has to weaken their binding: O2's by at least 1.6 eV. On a real face they may stay, or react in another way.", "route": "One closed route along that cycle's net flows, for one unit of Mo. Others run beside it, so its net reaction needn't be the balance.", "net": {"reaction": "MoCp(CO)2(NO)(g) + 4/3 O3(g) → Mo(s) + 7 CO(g) + 5/2 H2(g) + 1/2 N2(g)", "electronic energy, and free energy at 200, 300 and 400 °C with each gas at 1 bar, in eV": {"rev-vdW-DF2": [-3.12, -9.28, -10.39, -11.5], "r²SCAN+rVV10": [-3.29, -9.45, -10.56, -11.67], "optB88-vdW": [-3.58, -9.74, -10.85, -11.96], "RPBE": [-4.08, -10.23, -11.34, -12.45]}, "agreement": "The functionals agree on the sign at 300 °C, where they differ by up to 0.95 eV, or 9% of its mean size.", "by_other_methods": {"about": "Enthalpy at 298 K, partly from measurement. The gases and the solid's free atoms are in each method, in Gaussians, with rev-vdW-DF2's vibrations. The atoms condense by their elements' measured enthalpies of sublimation (CRC Handbook, 2000), and a compound forms from its elements in rev-vdW-DF2. It has no spin–orbit coupling, whose lowering of a heavy atom would put deposition further downhill. No rate or simulation uses it. Against the tabulated enthalpies of 12 reductions of gaseous halides and oxides by H₂, the mean absolute error was 0.46 eV (20% of the mean size) in ωB97M-V, 0.55 (23%) in ωB97M(2) and 0.35 (15%) in CCSD(T). So ωB97M-V missed our pass mark (0.5 eV and 15%). On the 26 reactions by which the slabs' methods were checked, the mean absolute error was 0.72 eV (21% of the mean size) in ωB97M-V, 0.85 (25%) in ωB97M(2) and 0.32 (9.4%) in CCSD(T). On the 3 that burn ligands, the mean absolute error was 1.68 eV (2.7% of the mean size) in ωB97M-V, 1.68 (2.7%) in ωB97M(2) and 0.32 (2.1%) in CCSD(T) (on the 1 that gave a value). No scored case had Rh or Ir.", "enthalpy_at_25_°C_eV": {"CCSD(T)": -8.03, "ωB97M-V": -8.74, "ωB97M(2)": -7.69}}}, "doses": [{"dose": "MoCp(CO)2(NO)", "sum": "MoCp(CO)2(NO)(g) + 4 O* → Mo(s) + 7 CO(g) + 5/2 H2(g) + 1/2 N2(g)", "steps": [{"step": "MoCp(CO)2(NO)(g) → MoCp(CO)2(NO)*", "rev-vdW-DF2": [-6.31, 0.0, 3.7, 3.7, 3.6], "r²SCAN+rVV10": [-7.08, 0.0, 3.7, 3.7, 3.6], "optB88-vdW": [-6.07, 0.0, 3.7, 3.7, 3.6], "RPBE": [-3.28, 0.0, 3.7, 3.7, 3.6]}, {"step": "MoCp(CO)2(NO)* → MoCp(CO)(NO)* + CO*", "rev-vdW-DF2": [-0.23, 0.49, 8.0, 8.9, 9.5], "r²SCAN+rVV10": [-0.27, 0.58, 7.1, 8.1, 8.9], "optB88-vdW": [-0.18, 0.49, 8.0, 8.9, 9.6], "RPBE": [-0.33, 0.47, 8.2, 9.1, 9.7], "bonds_at_the_saddle": "Mo–C 2.65 Å", "log10_prefactor": 13.2}, {"step": "MoCp(CO)(NO)* → MoCp(CO)* + NO*", "rev-vdW-DF2": [-0.29, 0.48, 8.0, 8.9, 9.5], "r²SCAN+rVV10": [-0.33, 0.46, 8.2, 9.0, 9.6], "optB88-vdW": [-0.28, 0.46, 8.2, 9.0, 9.6], "RPBE": [-0.56, 0.34, 9.4, 10.1, 10.5], "bonds_at_the_saddle": "Mo–N 2.73 Å", "log10_prefactor": 13.1}, {"step": "MoCp(CO)* → Mo(Cp)* + CO*", "rev-vdW-DF2": [0.47, 0.77, 6.1, 7.2, 8.0], "r²SCAN+rVV10": [0.53, 0.83, 5.4, 6.6, 7.5], "optB88-vdW": [0.65, 0.95, 4.2, 5.6, 6.7], "RPBE": [0.91, 1.31, 0.3, 2.4, 3.9], "bonds_at_the_saddle": "Mo–C 2.83 Å", "log10_prefactor": 13.9}, {"step": "Mo(Cp)* → Mo(cyclo[CCHCHCHCH])* + H*", "rev-vdW-DF2": [-0.52, 0.48, 9.5, 10.2, 10.7], "r²SCAN+rVV10": [-0.58, 0.54, 8.8, 9.7, 10.2], "optB88-vdW": [-0.55, 0.51, 9.2, 9.9, 10.5], "RPBE": [-0.54, 0.54, 8.9, 9.7, 10.3], "bonds_at_the_saddle": "C–H 1.61 Å", "log10_prefactor": 14.4}, {"step": "Mo(cyclo[CCHCHCHCH])* → Mo* + cyclo[CCHCHCHCH]*", "rev-vdW-DF2": [0.09, 0.52, 6.5, 7.6, 8.4], "r²SCAN+rVV10": [0.08, 0.54, 6.3, 7.5, 8.3], "optB88-vdW": [-0.08, 0.36, 8.2, 9.0, 9.6], "RPBE": [-0.39, 0.11, 10.9, 11.3, 11.5], "bonds_at_the_saddle": "Mo–C 2.69 Å", "log10_prefactor": 12.2}, {"step": "cyclo[CCHCHCHCH]* → CHCHCHCHC*", "rev-vdW-DF2": [-0.5, 1.06, 3.4, 5.1, 6.3], "r²SCAN+rVV10": [-0.57, 1.11, 2.9, 4.7, 6.0], "optB88-vdW": [-0.32, 1.24, 1.4, 3.5, 4.9], "RPBE": [0.07, 1.59, -2.3, 0.4, 2.3], "bonds_at_the_saddle": "C–C 1.92 Å", "log10_prefactor": 14.4}, {"step": "CHCHCHCHC* → CHCHC* + C2H2*", "rev-vdW-DF2": [-0.55, 0.79, 5.2, 6.6, 7.6], "r²SCAN+rVV10": [-0.65, 0.81, 5.0, 6.4, 7.4], "optB88-vdW": [-0.61, 0.78, 5.3, 6.7, 7.6], "RPBE": [-0.88, 0.73, 5.9, 7.2, 8.1], "bonds_at_the_saddle": "C–C 1.94 Å", "log10_prefactor": 13.6}, {"step": "CHCHC* → CHC* + CH*", "rev-vdW-DF2": [-0.34, 0.89, 4.5, 6.1, 7.2], "r²SCAN+rVV10": [-0.42, 0.95, 3.9, 5.5, 6.7], "optB88-vdW": [-0.24, 1.05, 2.9, 4.7, 6.0], "RPBE": [-0.14, 1.14, 2.0, 3.9, 5.4], "bonds_at_the_saddle": "C–C 1.87 Å", "log10_prefactor": 13.9}, {"step": "C2H2* → CHC* + H*", "rev-vdW-DF2": [-0.31, 0.71, 7.3, 8.4, 9.2], "r²SCAN+rVV10": [-0.37, 0.75, 6.9, 8.1, 8.9], "optB88-vdW": [-0.28, 0.79, 6.4, 7.7, 8.6], "RPBE": [-0.19, 0.89, 5.4, 6.8, 7.9], "bonds_at_the_saddle": "C–H 1.55 Å", "log10_prefactor": 14.6}, {"step": "CHC* → C2* + H*", "times": "2", "rev-vdW-DF2": [-0.21, 0.73, 6.6, 7.7, 8.6], "r²SCAN+rVV10": [-0.31, 0.73, 6.5, 7.7, 8.5], "optB88-vdW": [-0.24, 0.76, 6.2, 7.4, 8.3], "RPBE": [-0.24, 0.77, 6.1, 7.3, 8.2], "bonds_at_the_saddle": "C–H 1.43 Å", "log10_prefactor": 14.1}, {"step": "NO* → N* + O*", "note": "Its lowest proposed path had no saddle. Any further barrier is the height of a pose on that path over the lowest one.", "rev-vdW-DF2": [-3.27, 0.0, 13.0, 13.1, 13.1], "r²SCAN+rVV10": [-3.51, 0.0, 13.0, 13.1, 13.1], "optB88-vdW": [-3.3, 0.0, 13.0, 13.1, 13.1], "RPBE": [-3.1, 0.0, 12.9, 12.9, 12.9], "log10_prefactor": 13.1}, {"step": "C2* + O* → CCO*", "times": "2", "rev-vdW-DF2": [1.62, 1.89, -7.2, -3.7, -1.3], "r²SCAN+rVV10": [1.78, 2.08, -9.2, -5.4, -2.7], "optB88-vdW": [1.64, 1.9, -7.4, -3.8, -1.4], "RPBE": [1.56, 1.85, -6.9, -3.4, -1.0], "bonds_at_the_saddle": "C–O 1.71 Å", "log10_prefactor": 12.9}, {"step": "CCO* → CO* + C*", "times": "2", "rev-vdW-DF2": [0.04, 0.85, 4.3, 5.8, 6.9], "r²SCAN+rVV10": [0.06, 0.98, 2.9, 4.7, 6.0], "optB88-vdW": [0.04, 0.85, 4.3, 5.8, 6.9], "RPBE": [0.0, 0.85, 4.3, 5.9, 6.9], "bonds_at_the_saddle": "C–C 1.98 Å", "log10_prefactor": 13.3}, {"step": "CH* → C* + H*", "rev-vdW-DF2": [-0.18, 0.76, 6.0, 7.2, 8.1], "r²SCAN+rVV10": [-0.26, 0.78, 5.8, 7.1, 8.0], "optB88-vdW": [-0.19, 0.8, 5.6, 6.9, 7.9], "RPBE": [-0.2, 0.76, 6.0, 7.2, 8.1], "bonds_at_the_saddle": "C–H 1.55 Å", "log10_prefactor": 13.9}, {"step": "C* + O* → CO*", "times": "3", "rev-vdW-DF2": [1.35, 1.9, -6.9, -3.4, -0.9], "r²SCAN+rVV10": [1.5, 2.06, -8.6, -4.8, -2.1], "optB88-vdW": [1.36, 1.9, -6.9, -3.4, -0.9], "RPBE": [1.21, 1.83, -6.2, -2.8, -0.4], "bonds_at_the_saddle": "C–O 1.81 Å", "log10_prefactor": 13.3}, {"step": "CO* → CO(g)", "times": "7", "rev-vdW-DF2": [2.23, 2.23, -7.3, -3.2, -0.4], "r²SCAN+rVV10": [2.42, 2.42, -9.3, -4.9, -1.8], "optB88-vdW": [2.12, 2.12, -6.1, -2.3, 0.4], "RPBE": [1.59, 1.59, -0.5, 2.4, 4.4], "log10_prefactor": 16.4}, {"step": "2 H* → H2*", "times": "5/2", "rev-vdW-DF2": [1.09, 1.13, 1.6, 3.8, 5.3], "r²SCAN+rVV10": [1.22, 1.23, 0.1, 2.6, 4.3], "optB88-vdW": [1.1, 1.15, 1.4, 3.6, 5.1], "RPBE": [1.1, 1.13, 1.5, 3.7, 5.2], "bonds_at_the_saddle": "H–H 1.11 Å", "log10_prefactor": 13.7}, {"step": "H2* → H2(g)", "times": "5/2", "rev-vdW-DF2": [0.44, 0.44, 10.3, 11.0, 11.5], "r²SCAN+rVV10": [0.57, 0.57, 8.9, 9.9, 10.5], "optB88-vdW": [0.41, 0.41, 10.6, 11.3, 11.8], "RPBE": [0.27, 0.27, 12.1, 12.5, 12.8], "log10_prefactor": 14.9}, {"step": "2 N* → N2*", "times": "1/2", "rev-vdW-DF2": [1.49, 1.7, -5.1, -2.0, 0.3], "r²SCAN+rVV10": [1.68, 1.91, -7.3, -3.8, -1.3], "optB88-vdW": [1.53, 1.74, -5.5, -2.3, 0.0], "RPBE": [1.61, 1.84, -6.6, -3.2, -0.8], "bonds_at_the_saddle": "N–N 1.72 Å", "log10_prefactor": 13.0}, {"step": "N2* → N2(g)", "times": "1/2", "rev-vdW-DF2": [1.91, 1.91, -3.3, 0.2, 2.6], "r²SCAN+rVV10": [2.03, 2.03, -4.6, -0.9, 1.7], "optB88-vdW": [1.79, 1.79, -2.1, 1.2, 3.5], "RPBE": [0.99, 0.99, 6.4, 8.2, 9.5], "log10_prefactor": 17.0}, {"step": "Mo* → Mo(s)", "reaction_energy_eV": {"rev-vdW-DF2": -0.52, "r²SCAN+rVV10": -0.58, "optB88-vdW": -0.5, "RPBE": -0.5}}]}, {"dose": "O3", "sum": "4/3 O3(g) → 4 O*", "steps": [{"step": "O3(g) → 3 O*", "times": "4/3", "note": "No minimum was found for O3*, whose pieces stand for it.", "rev-vdW-DF2": [-14.05, 0.0, 5.1, 5.0, 5.0], "r²SCAN+rVV10": [-15.09, 0.0, 5.1, 5.0, 5.0], "optB88-vdW": [-14.18, 0.0, 5.1, 5.0, 5.0], "RPBE": [-12.84, 0.0, 5.1, 5.0, 5.0]}]}]}, "competing_reactions": {"fastest_steps_of_each_reactant_and_ligand": {"MoCp(CO)2(NO)*": [{"step": "MoCp(CO)2(NO)* → MoCp(CO)2* + NO*", "note": "Its top isn't a converged saddle, but is held where a learned potential's was.", "rev-vdW-DF2": [-0.19, 0.59, 8.1, 9.1, 9.9], "r²SCAN+rVV10": [-0.25, 0.64, 7.5, 8.6, 9.5], "optB88-vdW": [-0.11, 0.6, 7.9, 9.0, 9.8], "RPBE": [-0.42, 0.5, 9.0, 9.9, 10.5], "log10_prefactor": 14.3}, {"step": "MoCp(CO)2(NO)* → MoCp(CO)(NO)* + CO*", "values": "as above"}, {"step": "MoCp(CO)2(NO)* → Mo(cyclo[CCHCHCHCH])(CO)2(NO)* + H*", "rev-vdW-DF2": [-0.55, 1.18, 2.0, 3.9, 5.2], "r²SCAN+rVV10": [-0.69, 1.33, 0.4, 2.5, 4.1], "optB88-vdW": [-0.39, 1.32, 0.5, 2.6, 4.2], "RPBE": [-0.39, 1.38, -0.1, 2.1, 3.7], "bonds_at_the_saddle": "C–H 1.51 Å", "log10_prefactor": 14.2}, {"step": "MoCp(CO)2(NO)* → MoCp(CO)2(NO)(g)", "rev-vdW-DF2": [6.31, 6.31, -46.7, -34.9, -26.6], "r²SCAN+rVV10": [7.08, 7.08, -54.8, -41.6, -32.3], "optB88-vdW": [6.07, 6.07, -44.1, -32.7, -24.8], "RPBE": [3.28, 3.28, -14.4, -8.2, -3.9], "log10_prefactor": 20.6}], "(Cp)*": [{"step": "(Cp)* → cyclo[CCHCHCHCH]* + H*", "rev-vdW-DF2": [-0.28, 0.66, 6.9, 8.0, 8.7], "r²SCAN+rVV10": [-0.35, 0.7, 6.6, 7.7, 8.4], "optB88-vdW": [-0.29, 0.69, 6.7, 7.7, 8.5], "RPBE": [-0.28, 0.68, 6.7, 7.8, 8.6], "bonds_at_the_saddle": "C–H 1.63 Å", "log10_prefactor": 13.8}, {"step": "(Cp)* + O* → cyclo[CCHCHCHCH]* + OH*", "rev-vdW-DF2": [0.5, 1.18, 1.3, 3.3, 4.7], "r²SCAN+rVV10": [0.5, 1.25, 0.5, 2.7, 4.2], "optB88-vdW": [0.49, 1.21, 0.9, 3.0, 4.5], "RPBE": [0.38, 1.09, 2.3, 4.1, 5.4], "bonds_at_the_saddle": "C–H 1.55 Å, H–O 1.20 Å", "log10_prefactor": 13.7}], "CO*": [{"step": "CO* → C* + O*", "rev-vdW-DF2": [-1.35, 0.55, 7.0, 7.9, 8.6], "r²SCAN+rVV10": [-1.5, 0.56, 6.8, 7.8, 8.5], "optB88-vdW": [-1.36, 0.54, 7.1, 8.0, 8.7], "RPBE": [-1.21, 0.62, 6.2, 7.3, 8.1], "bonds_at_the_saddle": "C–O 1.81 Å", "log10_prefactor": 12.8}, {"step": "CO* → CO(g)", "values": "as above"}], "NO*": [{"step": "NO* → N* + O*", "values": "as above"}, {"step": "NO* → NO(g)", "rev-vdW-DF2": [3.62, 3.62, -21.2, -14.6, -9.9], "r²SCAN+rVV10": [3.75, 3.75, -22.6, -15.7, -10.9], "optB88-vdW": [3.57, 3.57, -20.7, -14.1, -9.6], "RPBE": [2.92, 2.92, -13.7, -8.4, -4.7], "log10_prefactor": 17.3}]}, "the_precursor_alone": {"about": "One dose and purge of the precursor on the clean face at 400 °C, in rev-vdW-DF2's simulation.", "gases_given_off_less_taken_up_per_nm2": {"CO(g)": 8.9, "H2(g)": 7.2, "MoCp(CO)2(NO)(g)": -3.0, "N2(g)": 1.1, "HCN(g)": 0.86}, "left_on_each_nm2": {"C2*": 4.2, "C*": 3.1, "O*": 0.2}, "one_of_its_routes": "MoCp(CO)2(NO)(g) → Mo(s) + 3 CO(g) + 5/2 H2(g) + 1/2 N2(g) + 2 C2*", "steps": [{"step": "MoCp(CO)2(NO)(g) → MoCp(CO)2(NO)*", "values": "as above"}, {"step": "MoCp(CO)2(NO)* → MoCp(CO)(NO)* + CO*", "values": "as above"}, {"step": "MoCp(CO)(NO)* → MoCp(CO)* + NO*", "values": "as above"}, {"step": "MoCp(CO)* → Mo(Cp)* + CO*", "values": "as above"}, {"step": "Mo(Cp)* → Mo(cyclo[CCHCHCHCH])* + H*", "values": "as above"}, {"step": "Mo(cyclo[CCHCHCHCH])* → Mo* + cyclo[CCHCHCHCH]*", "values": "as above"}, {"step": "cyclo[CCHCHCHCH]* → CHCHCHCHC*", "values": "as above"}, {"step": "CHCHCHCHC* → CHCHC* + C2H2*", "values": "as above"}, {"step": "CHCHC* → CHC* + CH*", "values": "as above"}, {"step": "C2H2* → CHC* + H*", "values": "as above"}, {"step": "CHC* → C2* + H*", "times": "2", "values": "as above"}, {"step": "NO* → N* + O*", "values": "as above"}, {"step": "CH* → C* + H*", "values": "as above"}, {"step": "C* + O* → CO*", "values": "as above"}, {"step": "CO* → CO(g)", "times": "3", "values": "as above"}, {"step": "2 H* → H2*", "times": "5/2", "values": "as above"}, {"step": "H2* → H2(g)", "times": "5/2", "values": "as above"}, {"step": "2 N* → N2*", "times": "1/2", "values": "as above"}, {"step": "N2* → N2(g)", "times": "1/2", "values": "as above"}, {"step": "Mo* → Mo(s)", "values": "as above"}]}, "by_thermodynamics": {"about": "Each reactant's most favourable overall reaction by itself or with the film, whatever its rate, among the calculated solids and this network's gases, by rev-vdW-DF2's free energy at 300 °C.", "MoCp(CO)2(NO)": {"reaction": "33/2 Mo(s) + MoCp(CO)2(NO)(g) → 7 Mo2C(s) + Mo2N(s) + 3/2 MoO2(s) + 5/2 H2(g)", "electronic energy, and free energy at 200, 300 and 400 °C with each gas at 1 bar, in eV": {"rev-vdW-DF2": [-10.91, -11.78, -11.79, -11.84], "r²SCAN+rVV10": [-10.81, -11.68, -11.7, -11.74], "optB88-vdW": [-10.86, -11.73, -11.75, -11.79], "RPBE": [-6.62, -7.49, -7.5, -7.54]}, "agreement": "The functionals agree on the sign at 300 °C, where they differ by up to 4.29 eV, or 40% of its mean size."}, "O3": {"reaction": "3/2 Mo(s) + O3(g) → 3/2 MoO2(s)", "electronic energy, and free energy at 200, 300 and 400 °C with each gas at 1 bar, in eV": {"rev-vdW-DF2": [-10.72, -9.65, -9.43, -9.23], "r²SCAN+rVV10": [-11.53, -10.45, -10.24, -10.03], "optB88-vdW": [-11.21, -10.13, -9.92, -9.71], "RPBE": [-9.26, -8.18, -7.97, -7.76]}, "agreement": "The functionals agree on the sign at 300 °C, where they differ by up to 2.27 eV, or 24% of its mean size."}}, "decomposition_in_the_gas": {"method": "Single points in Gaussian bases in our DFT code, on PBE0-D3(BJ) structures, for the single steps that a search with the learned potential OrbMol-v2 found likeliest. Saddles have transition-state theory's rates, and bonds that break without one a ceiling, from rejoining at every collision. The rates are for 10 Pa of the vapour in 100 Pa of N2, and are forward ones alone, so less is lost where the products rejoin. Surfaces, chains and routes of several steps aren't counted, and can be far faster. Against 5 measured rates of silanes' and aluminium alkyls' eliminations at high pressure, the rates were off by a mean factor of 18.1 in ωB97M-V, 19.8 in PBE0-D3(BJ) and 86.0 in r²SCAN-D4. As free-energy barriers, in ωB97M-V, 8 differences between them of over 0.2 eV (0.68 on average) were 29% off, and 100% had the right sign. So ωB97M-V missed our pass mark (tenfold, with differences under 50% off and 85% right in sign). No transition metal's rate was checked, nor the slowing at low pressure. These rates aren't in the simulation.", "MoCp(CO)2(NO)": {"fastest_at_400_°C": "MoCp(CO)2(NO) → MoCp(CO)(NO) + CO", "log10 of a ceiling on the calculated channels' forward rate per second at 200, 300 and 400 °C": {"ωB97M-V": [-3.8, 0.0, 2.7], "PBE0-D3(BJ)": [-7.1, -2.7, 0.4], "r²SCAN-D4": [-8.1, -3.5, -0.3], "ωB97M(2)": [-5.1, -1.0, 1.8], "CCSD(T)": [-4.5, -0.5, 2.2]}}, "O3": {"fastest_at_400_°C": "O3 → O2 + O", "log10 of a ceiling on the calculated channels' forward rate per second at 200, 300 and 400 °C": {"ωB97M-V": [0.5, 1.8, 2.7], "PBE0-D3(BJ)": [0.5, 1.8, 2.7], "r²SCAN-D4": [-1.4, 0.2, 1.4], "ωB97M(2)": [0.3, 1.6, 2.5], "CCSD(T)": [-1.6, 0.1, 1.3]}}}}, "simulated_growth": {"about": "Simulated every 25 °C. Growth is the metal's atoms a nm² in the last cycle, and counts from 0.15. It's unlimited, as in chemical vapour deposition, if it's over 30 or if a dose of the precursor by itself still deposits over a quarter as much after 200 to 1,900 s of it, on the shared steps, which lack any traps or routes that this cycle's add. That deposit may then still be changing, by tenfold or more. What one reactant deposits otherwise is named at about that share, and etching is a net loss of the metal. Such rates assume an endless supply of gas. Self-limited growth needn't be saturated, since the cycle may clear the residues that stop a reactant by itself. A window is where growth is self-limited, the metal's share of the deposit is within 9 at.% of the film's, the precursor doesn't go on depositing with its residues, and no foreign solid is named. One is named only if it's favoured at the end of every dose (in unlimited growth, of the precursor's), among the elements and the incomplete set of compounds, nearly all binary, that were calculated. The face also has to hold over one atom a nm² of each of its foreign elements, even if only in whole ligands, so a solid may be favoured within a window too. Of several, the one that gains most for each of its atoms is named, though another may be more stable. All four functionals put every checked deposition from a halide, a carbonyl or RuO4 too far uphill, by about half of its enthalpy's mean size, so a lack of growth, or etching, may be false even where they agree.", "doubt": "With O2 or O3 alone, all 12 checked published processes of Co, Cu, Ni and W gave oxides, which can't grow in these cycles, so the growth of metallic Mo is probably false. In the model all sites are alike, and each fragment and top has the best place that was found, so on this face every site can act as the step's edge, and the terraces have no paths of their own. The precursor's carbon has no sink in the model's main runs, so any that stays shuts the face, and limits the growth by assumption. A lack of deposition by the precursor alone, or a window's upper end, is therefore no sign that it's stable. In the other limit, if its carbon can also become graphite with no barrier, which may be too easy, the precursor alone first goes on depositing at 525 °C in rev-vdW-DF2. Only bare C atoms and chains become graphite, so any other fragments can jam the face, and delay that by over 100 K. MoO3 leaves as fast as its vapour pressure in the model allows at 300 to 375 °C in RPBE. That rate is an upper bound, and the pressure can be several powers of ten off, so any etching, onset or end of growth there is unsure. At 150 to 175 °C in rev-vdW-DF2; 225 °C in r²SCAN+rVV10; 275 °C in optB88-vdW the cycles don't settle, but swing, and their mean is given. Such swings need the model's uniform layer, and may not be real. Near or below the simulated amounts of C*, NO* and O*, DFT's layers rebuild the face or react, so their saturation is unsure, and a real face may go on reacting. Whether rev-vdW-DF2 has a window rests on which adsorbates are assumed to crowd each other.", "rev-vdW-DF2": {"outcomes": {"50 to 250 °C": "no growth of Mo, with solid MoO2 favoured", "275 °C": "self-limited growth, with solid MoO2 favoured", "300 to 650 °C": "self-limited growth"}, "°C": [100, 150, 200, 250, 300, 350, 400], "Mo in a cycle": [0, 0.011, 0, 0.023, 4.7, 5.0, 4.7], "Mo from the precursor alone, with no sink for its carbon": [0.0052, 0, 0, 0.0078, 0.018, 0, 0], "Mo from the precursor alone, if its residues can form solids, and its carbon graphite, with no barrier": [0.0062, 0.0081, 0.023, 0, 0, 0, 0], "earlier_cycles_that_did_grow_where_the_last_doesn't,_if_ten_or_more": {"200 °C": 11, "225 °C": 12, "250 °C": 11}, "where_the_layer_swings_from_cycle_to_cycle_so_that_the_last_ones'_mean_is_given": "150 to 175 °C", "C left in broken ligands by its first dose": [5.2, 10, 9.6, 9.4, 9.2, 10, 12], "at_250_°C_where_the_cycles_give_no_growth": {"left_on_each_nm2": {"O*": 22, "NO*": 10, "N*": 0.14, "H*": 0.091}}}, "r²SCAN+rVV10": {"outcomes": {"50 to 200 °C": "no growth of Mo, with solid MoO2 favoured", "225 °C": "self-limited growth, with solid MoO2 favoured", "250 to 275 °C": "no growth of Mo, with solid MoO2 favoured", "300 to 350 °C": "self-limited growth, with solid MoO2 favoured", "375 to 650 °C": "self-limited growth"}, "°C": [100, 150, 200, 250, 300, 350, 400], "Mo in a cycle": [0, 0.0099, 0.011, 0.012, 3.1, 5.6, 6.0], "Mo from the precursor alone, with no sink for its carbon": [0, 0.021, 0, 0, 0, 0.018, 0], "Mo from the precursor alone, if its residues can form solids, and its carbon graphite, with no barrier": [0, 0.028, 0.01, 0.026, 0.014, 0.011, 0.016], "still_changing_in_the_last_cycle": "200 °C", "earlier_cycles_that_did_grow_where_the_last_doesn't,_if_ten_or_more": {"175 °C": 10, "275 °C": 11}, "where_the_layer_swings_from_cycle_to_cycle_so_that_the_last_ones'_mean_is_given": "225 to 250 °C", "C left in broken ligands by its first dose": [5.7, 7.0, 10, 9.6, 9.5, 9.8, 10], "at_200_°C_where_the_cycles_give_no_growth": {"left_on_each_nm2": {"O*": 22, "NO*": 5.7, "H*": 4.8, "N*": 2.6}, "most_limiting_step": "The face is still slowly filling with C, N and O, of which the doses remove less than they bring."}}, "optB88-vdW": {"outcomes": {"50 to 250 °C": "no growth of Mo, with solid MoO2 favoured", "275 to 300 °C": "self-limited growth, with solid MoO2 favoured", "325 to 650 °C": "self-limited growth"}, "°C": [100, 150, 200, 250, 300, 350, 400], "Mo in a cycle": [0, 0, 0, 0.0074, 4.8, 5.2, 5.0], "Mo from the precursor alone, with no sink for its carbon": [0.013, 0, 0, 0.0066, 0.013, 0, 0], "Mo from the precursor alone, if its residues can form solids, and its carbon graphite, with no barrier": [0.015, 0, 0, 0.021, 0.0089, 0.035, 0.03], "where_the_layer_swings_from_cycle_to_cycle_so_that_the_last_ones'_mean_is_given": "275 °C", "C left in broken ligands by its first dose": [5.7, 10, 9.4, 9.4, 8.9, 9.7, 11], "at_250_°C_where_the_cycles_give_no_growth": {"left_on_each_nm2": {"O*": 20, "NO*": 5.0, "MoO(Cp)*": 1.1, "MoO3*": 0.35}, "most_limiting_step": "Mo(Cp)* → Mo* + (Cp)*, in the dose and purge of MoCp(CO)2(NO). Its barrier on the bare face is 0.25 eV. Made ten times faster both ways, it raises the growth a few cycles later from 0.0077 to 0.12, the most of 3 tried that pile up no residue. Over the last 20 of 200 more cycles the mean growth is 0.14 with that haste, and 0.014 without. It makes a bare adatom, which real growth may not need."}}, "RPBE": {"outcomes": {"50 to 225 °C": "no growth of Mo, with solid Mo4O11 favoured", "250 to 300 °C": "self-limited growth, with solid Mo4O11 favoured", "325 to 650 °C": "self-limited growth"}, "°C": [100, 150, 200, 250, 300, 350, 400], "Mo in a cycle": [0.011, 0, 0.011, 0.2, 1.4, 0.58, 1.2], "Mo from the precursor alone, with no sink for its carbon": [0, 0, 0, 0, 0.016, 0, 0], "Mo from the precursor alone, if its residues can form solids, and its carbon graphite, with no barrier": [0, 0, 0, 0, 0.027, 0.025, 0.63], "still_changing_in_the_last_cycle": "275 °C", "earlier_cycles_that_did_grow_where_the_last_doesn't,_if_ten_or_more": {"150 °C": 10, "200 °C": 10, "225 °C": 10}, "C left in broken ligands by its first dose": [1.1, 2.2, 3.0, 3.6, 4.1, 6.4, 8.0], "at_225_°C_where_the_cycles_give_no_growth": {"left_on_each_nm2": {"N*": 7.2, "MoO3*": 3.7, "O*": 2.2, "NO*": 1.1}, "most_limiting_step": "2 N* → N2*, in the dose and purge of MoCp(CO)2(NO). Its barrier on the bare face is 1.84 eV. Made ten times faster both ways, it raises the growth a few cycles later from 0.05 to 0.23, the most of 41 tried that pile up no residue. Over the last 20 of 200 more cycles the mean growth is 0.22 with that haste, and 0.049 without."}}, "rev-vdW-DF2, if every adsorbate crowds every other": {"50 to 75 °C": "no growth of Mo, with solid MoO2 favoured", "100 to 200 °C": "no growth of Mo, with solid C favoured", "225 °C": "no growth of Mo, with solid MoO2 favoured", "250 °C": "no growth of Mo, with solid C favoured", "275 to 350 °C": "no growth of Mo, with solid MoO2 favoured", "375 °C": "no growth of Mo, with solid MoO2 favoured; the precursor by itself deposits more if its residues can form MoC", "400 to 425 °C": "self-limited growth, with solid C favoured", "450 to 650 °C": "no growth of Mo, with solid MoO2 favoured; the precursor by itself deposits more if its residues can form MoC"}}, "one_simulated_cycle": {"about": "Cycle 5 of rev-vdW-DF2's simulation at 350 °C, on each nm². Only the largest amounts are given.", "doses": [{"dose": "MoCp(CO)2(NO)", "gases_given_off_less_taken_up": {"CO(g)": 17, "H2(g)": 12, "MoCp(CO)2(NO)(g)": -5.0, "CO2(g)": 3.1, "HCN(g)": 1.8, "N2(g)": 1.6, "CpH(g)": 0.006}, "left_after_its_purge": {"O*": 13, "C2*": 5.6, "C*": 1.6, "MoO2*": 0.23, "N*": 0.18}}, {"dose": "O3", "gases_given_off_less_taken_up": {"O2(g)": 23000000, "O3(g)": -15000000, "CO2(g)": 12, "CO(g)": 0.93}, "left_after_its_purge": {"O*": 21, "MoO3*": 0.23, "N*": 0.21}}]}, "simulated_window_up_to_400_°C": {"rev-vdW-DF2": "300 to 400 °C", "r²SCAN+rVV10": "375 to 400 °C", "optB88-vdW": "325 to 400 °C", "RPBE": "325 to 400 °C", "agreement": "All have one, and share 375 to 400 °C.", "rev-vdW-DF2, if every adsorbate crowds every other": "none", "what the precursor's own deposition leaves of each window if its carbon can also become graphite with no barrier": {"rev-vdW-DF2": "300 to 400 °C", "r²SCAN+rVV10": "375 to 400 °C", "optB88-vdW": "325 to 400 °C", "RPBE": "325 to 375 °C"}, "caveat": "Within rev-vdW-DF2's window, a long dose of the precursor by itself favours solid C. It might go on decomposing on that solid, which the model can't show, so a real window may end far lower.", "solids_within_a_cycle": "At 350 °C rev-vdW-DF2 favours solid C after MoCp(CO)2(NO), by 0.80 eV an atom; and MoO2 after O3, by 1.69 eV an atom. The model keeps such atoms on top, for another dose to remove, so a real film may be less pure, or that solid.", "self-limited growth, without the window's other conditions": {"rev-vdW-DF2": "275 to 400 °C", "r²SCAN+rVV10": "225 and 300 to 400 °C", "optB88-vdW": "275 to 400 °C", "RPBE": "250 to 400 °C"}}}